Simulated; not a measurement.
{"material": "amorphous SiO₂/largely crystalline HfO₂ with an oxide layer of Dy, at 3.6×10¹⁴ cations/cm²", "family": "thinner and thicker dipole layers between amorphous silica and largely crystalline hafnia", "design": {"dopant": "Dy", "codopant": null, "share": 50, "cations": 4}, "added_cations_1e14_per_cm2": {"Dy": 3.63}, "method": "Learned potentials made this structure. NEP89 quenched the two films, and PET-MAD relaxed them, and then, with every mass set to 25 u, melted the middle of the stack at 5000 K, held it at 3200 K for 4.5 ps, cooled it to 1400 K in 9 ps and then to 100 K, and relaxed it. r²SCAN in our DFT code at 500 eV (PAW, Γ point, dipole correction) then relaxed it for up to 12 steps, towards 0.12 eV/Å. Atoms tagged 0 stayed where the potentials put them, and those tagged 2 moved as one body. The undoped stacks' and crystalline oxides' values were calculated beforehand in our DFT code, with the same PAW files. A threshold shift is the vacuum step of a blank, which is the same stack with a layer of HfO₂, less this stack's. The learned potential is poor for open 4f shells, so it melted Y in place of Dy, and only the DFT relaxation tells the two apart. There Dy is trivalent, with its 4f electrons held in the core, so their levels are left out of the gap. The blank's layer has as many cations as this one. What HSE06 adds to the blank is taken from a blank with eight. No cell was tested for whether bonds still join the silica to the hafnia.", "check_against_measurements": "At this dose the method failed its check. With La, Al and Y, mean shifts from the blank were 0.165 V off, where predicting no shift gives 0.166, though the three came out in the measured order. From the stack with no layer, which wasn't the check's zero, they were 0.05 V off. The measured values were interpolated or scaled from other doses, and the other elements and quantities are unchecked at this one. Measured with Dy alone, in other stacks: about −0.25 V from a 1 nm cap, of which an unknown share reached the interface (Van Elshocht et al., Journal of Vacuum Science and Technology B 27, 209, 2009).", "limits": "There is no silicon channel, gate metal or fixed charge, and the layer was put at the interface by hand. The potentials have no explicit long-range electrostatics. PET-MAD's energies favour large dipoles more than r²SCAN's do, so it probably exaggerates differences between layers. The slab's free faces can set its gap. The melt's height is fixed by an assumed volume for each oxide, which the added thickness mostly repeats.", "note": "This is one small glass. Its step scatters from glass to glass by 0.6 to 1.2 V, depending on the layer, so only the mean of many is a prediction. A state's shares are as our DFT code divides it among the atoms, and another division would give other shares.", "caution": "Some of these results are doubtful; see the notes after them.", "zero_of_the_shifts": "The blank only adds HfO₂ to HfO₂, which should shift nothing, yet its vacuum step lies 0.21 ± 0.05 V from that of the stack with no layer, for an unknown cause. So the zero of these shifts is unsure by about that much, and those from the blank were mostly more negative than the measured ones. This layer's mean shift is negative from the blank and positive from the stack with no layer, so the calculation doesn't show which way it moves a threshold.", "threshold_shift_of_all_cells_V": {"mean": -0.096, "standard_error": 0.072, "cells": 127, "mean_from_the_stack_with_no_layer": 0.116}, "r2SCAN": {"vacuum_step_hafnia_less_silica_eV": -1.407, "slab_gap_eV": 3.75, "highest_filled_state_shares": {"O": 0.95, "Si": 0.0, "Hf": 0.04, "Dy": 0.01}, "lowest_empty_state_shares": {"O": 0.4, "Si": 0.01, "Hf": 0.59, "Dy": 0.01}, "threshold_shift_V": -0.164, "largest_force_left_eV_per_angstrom": 0.091, "dopants": {"Dy": {"effective_coordination_number": 4.76, "oxygen_bond_angstrom": 2.241, "share_of_its_oxygens_on_Si": 0.5, "share_of_its_oxygens_on_Hf": 0.82}}, "Si_O_Si_bridges": 40, "oxygens_on_one_Si": 16, "O_O_bonds": 0}, "structure_from_the_learned_potentials": {"cell_angstrom": [10.5, 10.5, 28.0], "elements": "O O O O O Si Si O O O O O O O Si O O Si O O O Si Si Si Si O O Si O O O Si O Si O O O O O O O Si O O O Si O Si O O Si Si O O Si O Si O O Si Si O O O Si O Si O O Si O Si Hf Hf Hf Hf Hf O O O O Hf O O Hf O Hf Hf Hf O O O O Hf O Hf O O O O O O O O O O O O O O O Hf Hf O Hf O Hf O O O Hf O Hf O O O O Hf O Hf O Hf Hf Hf O O O O O O O O O Hf Dy O Dy Dy O O O O Dy O", "tags": "1110111100111110000111101000101100000110110110000100000100101100011000012121212121222121221112221112222122112112122122121111221111112122122122111111111111", "positions_angstrom": [[4.826, 0.784, 12.029], [9.112, 8.67, 12.544], [2.105, 4.695, 10.152], [6.349, 4.383, 5.87], [6.626, 8.294, 9.953], [9.33, 7.598, 11.374], [2.559, 3.345, 12.847], [2.406, 7.622, 10.543], [3.03, 7.819, 6.223], [0.044, 4.913, 8.601], [10.136, 0.38, 10.049], [8.017, 6.567, 11.398], [7.935, 9.1, 14.959], [6.504, 5.646, 14.992], [2.567, 10.413, 17.871], [4.617, 9.996, 6.391], [5.6, 1.878, 5.877], [1.66, 4.864, 8.657], [2.139, 3.711, 7.625], [10.462, 6.453, 11.628], [5.507, 5.88, 11.367], [5.202, 4.279, 11.531], [2.498, 8.908, 9.59], [7.954, 4.515, 6.135], [6.628, 6.693, 10.54], [3.749, 8.804, 8.571], [10.024, 2.492, 7.556], [2.183, 3.877, 6.004], [5.971, 3.716, 12.836], [4.959, 3.397, 7.95], [9.418, 2.883, 18.93], [9.354, 1.598, 10.836], [3.728, 3.622, 5.574], [8.817, 10.15, 6.271], [9.662, 0.844, 5.539], [1.021, 2.878, 5.409], [1.15, 9.013, 8.569], [5.654, 3.272, 10.341], [6.562, 6.128, 9.042], [2.187, 6.271, 8.062], [10.16, 2.143, 12.196], [3.464, 0.966, 11.176], [5.723, 0.973, 8.349], [9.552, 8.332, 9.96], [2.667, 10.146, 10.644], [6.803, 7.678, 8.421], [1.872, 5.429, 5.595], [10.202, 9.527, 9.053], [5.679, 7.827, 7.252], [9.067, 1.065, 16.791], [5.149, 3.364, 6.322], [10.038, 2.383, 5.928], [9.385, 9.998, 7.772], [8.171, 4.303, 7.75], [5.798, 0.552, 6.767], [3.704, 1.767, 9.769], [9.48, 3.697, 8.498], [8.848, 3.365, 5.388], [9.087, 0.482, 13.808], [4.233, 8.568, 7.057], [9.22, 9.362, 14.034], [9.262, 3.009, 9.955], [7.244, 10.468, 6.387], [8.555, 5.945, 5.618], [9.135, 7.288, 6.337], [2.492, 1.929, 12.091], [5.06, 2.306, 9.113], [8.223, 7.359, 7.696], [0.26, 7.228, 6.515], [1.817, 6.752, 6.55], [8.934, 8.699, 5.536], [9.99, 1.836, 13.827], [1.099, 1.112, 22.175], [1.976, 6.082, 11.644], [3.694, 2.863, 21.091], [0.027, 7.906, 18.443], [8.942, 6.363, 21.067], [6.528, 0.833, 16.731], [2.577, 4.611, 20.795], [6.418, 8.107, 16.793], [7.822, 4.614, 20.783], [7.808, 2.632, 16.456], [5.064, 2.867, 22.564], [7.506, 9.857, 22.601], [6.358, 1.111, 22.187], [9.234, 9.865, 18.935], [3.694, 6.364, 21.088], [2.466, 5.851, 17.499], [8.94, 9.862, 21.066], [2.251, 2.86, 22.612], [2.076, 6.762, 13.471], [9.165, 8.26, 17.03], [1.498, 9.214, 17.78], [6.359, 4.612, 22.184], [10.309, 2.862, 22.542], [1.103, 4.61, 22.177], [1.223, 4.26, 12.81], [4.092, 2.771, 18.956], [9.685, 6.186, 14.47], [5.104, 1.119, 20.605], [5.104, 8.113, 20.604], [7.508, 6.363, 22.598], [2.249, 6.363, 22.604], [0.346, 6.379, 16.868], [7.823, 8.112, 20.78], [10.351, 1.116, 20.586], [9.148, 6.386, 18.975], [2.676, 7.083, 16.059], [10.352, 8.116, 20.587], [1.297, 6.333, 19.051], [6.551, 2.92, 18.087], [6.36, 8.11, 22.182], [0.938, 7.214, 14.994], [7.507, 2.864, 22.6], [1.103, 8.114, 22.175], [3.296, 3.308, 14.308], [3.692, 9.866, 21.087], [5.063, 9.866, 22.559], [8.882, 2.973, 14.307], [2.248, 9.863, 22.608], [5.626, 7.748, 18.545], [1.425, 4.056, 17.4], [5.284, 1.019, 18.32], [3.726, 10.009, 18.959], [10.31, 6.364, 22.542], [5.063, 6.364, 22.564], [8.747, 4.392, 16.902], [5.206, 4.296, 14.82], [1.55, 1.223, 17.999], [10.211, 4.779, 18.357], [4.025, 6.375, 18.806], [5.299, 4.417, 18.494], [8.94, 2.863, 21.067], [10.141, 1.091, 18.489], [2.576, 1.115, 20.792], [10.351, 4.611, 20.589], [4.216, 4.474, 16.709], [2.578, 8.116, 20.794], [5.102, 4.617, 20.604], [6.562, 6.027, 18.37], [10.307, 9.868, 22.541], [7.822, 1.112, 20.789], [0.178, 8.996, 14.619], [7.705, 9.674, 17.009], [2.333, 2.5, 16.179], [0.818, 1.916, 14.712], [9.571, 4.75, 12.989], [6.606, 1.534, 12.956], [3.638, 4.393, 12.054], [6.367, 9.752, 18.709], [3.64, 0.682, 16.853], [6.284, 2.725, 15.132], [8.073, 6.471, 16.232], [7.866, 1.258, 11.317]]}, "structure_after_r2SCAN": {"cell_angstrom": [10.5, 10.5, 28.0], "elements": "O O O O O Si Si O O O O O O O Si O O Si O O O Si Si Si Si O O Si O O O Si O Si O O O O O O O Si O O O Si O Si O O Si Si O O Si O Si O O Si Si O O O Si O Si O O Si O Si Hf Hf Hf Hf Hf O O O O Hf O O Hf O Hf Hf Hf O O O O Hf O Hf O O O O O O O O O O O O O O O Hf Hf O Hf O Hf O O O Hf O Hf O O O O Hf O Hf O Hf Hf Hf O O O O O O O O O Hf Dy O Dy Dy O O O O Dy O", "tags": "1110111100111110000111101000101100000110110110000100000100101100011000012121212121222121221112221112222122112112122122121111221111112122122122111111111111", "positions_angstrom": [[4.83, 0.609, 11.872], [9.183, 8.316, 12.494], [2.155, 4.633, 10.129], [6.349, 4.383, 5.87], [6.682, 8.193, 9.994], [9.43, 7.362, 11.247], [2.652, 3.198, 12.812], [2.431, 7.547, 10.523], [3.03, 7.819, 6.223], [0.044, 4.913, 8.601], [10.198, 0.371, 10.012], [8.135, 6.328, 11.177], [8.074, 8.849, 14.848], [6.75, 4.916, 15.138], [2.791, 9.685, 17.694], [4.617, 9.996, 6.391], [5.6, 1.878, 5.877], [1.66, 4.864, 8.657], [2.139, 3.711, 7.625], [10.552, 6.21, 11.498], [5.659, 5.705, 11.398], [5.296, 4.117, 11.544], [2.481, 8.84, 9.571], [7.954, 4.515, 6.135], [6.686, 6.545, 10.472], [3.749, 8.804, 8.571], [10.024, 2.492, 7.556], [2.183, 3.877, 6.004], [6.051, 3.393, 12.779], [4.959, 3.397, 7.95], [9.702, 2.042, 18.819], [9.395, 1.563, 10.772], [3.728, 3.622, 5.574], [8.817, 10.15, 6.271], [9.662, 0.844, 5.539], [1.021, 2.878, 5.409], [1.15, 9.013, 8.569], [5.696, 3.169, 10.304], [6.487, 6.096, 8.953], [2.187, 6.271, 8.062], [10.213, 2.063, 12.133], [3.454, 0.869, 11.078], [5.723, 0.973, 8.349], [9.614, 8.276, 9.931], [2.611, 10.076, 10.615], [6.803, 7.678, 8.421], [1.872, 5.429, 5.595], [10.202, 9.527, 9.053], [5.679, 7.827, 7.252], [9.326, 0.371, 16.654], [5.149, 3.364, 6.322], [10.038, 2.383, 5.928], [9.385, 9.998, 7.772], [8.171, 4.303, 7.75], [5.798, 0.552, 6.767], [3.67, 1.722, 9.7], [9.48, 3.697, 8.498], [8.848, 3.365, 5.388], [9.29, 0.144, 13.565], [4.233, 8.568, 7.057], [9.377, 9.047, 13.939], [9.291, 3.02, 9.968], [7.244, 10.468, 6.387], [8.555, 5.945, 5.618], [9.135, 7.288, 6.337], [2.519, 1.817, 12.016], [5.037, 2.279, 9.086], [8.223, 7.359, 7.696], [0.26, 7.228, 6.515], [1.817, 6.752, 6.55], [8.934, 8.699, 5.536], [10.125, 1.522, 13.724], [1.334, 0.288, 22.02], [2.066, 5.994, 11.642], [3.929, 2.038, 20.935], [0.243, 7.118, 18.309], [9.177, 5.538, 20.912], [6.792, 0.116, 16.641], [2.812, 3.786, 20.64], [6.826, 7.297, 16.705], [8.057, 3.789, 20.627], [8.01, 1.892, 16.285], [5.299, 2.042, 22.409], [7.742, 9.032, 22.445], [6.594, 0.286, 22.031], [9.437, 9.042, 18.76], [3.93, 5.54, 20.932], [2.663, 5.112, 17.318], [9.175, 9.038, 20.911], [2.486, 2.035, 22.456], [2.068, 6.646, 13.458], [9.559, 7.569, 16.709], [1.642, 8.544, 17.642], [6.594, 3.788, 22.029], [10.544, 2.037, 22.387], [1.338, 3.785, 22.022], [1.332, 4.117, 12.811], [4.32, 1.968, 18.812], [9.804, 5.751, 14.392], [5.339, 0.294, 20.45], [5.339, 7.288, 20.448], [7.743, 5.538, 22.443], [2.484, 5.538, 22.449], [0.511, 5.568, 16.753], [8.058, 7.287, 20.624], [10.586, 0.291, 20.43], [9.363, 5.616, 18.788], [2.778, 6.49, 16.008], [10.587, 7.292, 20.432], [1.533, 5.571, 18.905], [6.754, 2.214, 17.914], [6.595, 7.285, 22.027], [0.948, 6.836, 15.044], [7.742, 2.039, 22.445], [1.338, 7.289, 22.02], [3.399, 2.997, 14.245], [3.927, 9.041, 20.932], [5.298, 9.041, 22.404], [9.008, 2.58, 14.299], [2.483, 9.038, 22.453], [5.826, 6.998, 18.382], [1.64, 3.284, 17.271], [5.501, 0.262, 18.175], [3.925, 9.217, 18.78], [10.545, 5.539, 22.386], [5.298, 5.539, 22.408], [8.984, 3.575, 16.874], [5.406, 3.671, 14.792], [1.812, 0.523, 17.834], [10.462, 3.95, 18.244], [4.225, 5.603, 18.654], [5.496, 3.666, 18.372], [9.175, 2.039, 20.912], [10.41, 0.267, 18.32], [2.811, 0.29, 20.637], [10.586, 3.786, 20.434], [4.356, 3.745, 16.627], [2.813, 7.292, 20.639], [5.337, 3.792, 20.449], [6.757, 5.269, 18.324], [10.542, 9.044, 22.386], [8.057, 0.287, 20.634], [0.308, 8.665, 14.549], [7.98, 8.95, 16.884], [2.57, 1.82, 16.02], [0.985, 1.512, 14.557], [9.678, 4.419, 12.814], [6.634, 1.146, 12.815], [3.736, 4.259, 12.055], [6.55, 8.985, 18.558], [3.871, -0.075, 16.67], [6.398, 2.01, 14.966], [8.412, 5.661, 16.3], [7.914, 1.161, 11.187]]}, "notes_on_the_results": {"known_limit": "Where our DFT code holds a lanthanide's 4f shell in the core, it uses pslibrary's PAW files with an added f projector. That projector was set by agreement with VASP, so a repeat in VASP isn't wholly independent. "}, "run_times": ["melt and quench of 2 cells with the learned potential PET-MAD, 64 runs (154 atoms): 2,453 to 8,651 s each on 4 vCPUs (AMD EPYC, Intel Xeon).", "r²SCAN relaxation in our DFT code, 128 runs (154 atoms): 119 to 1,497 s each on 16 vCPUs (AMD EPYC, Intel Xeon).", "HSE06 single point in our DFT code, 4 runs (154 atoms): 420 to 805 s each on 16 vCPUs (AMD EPYC, Intel Xeon)."]}